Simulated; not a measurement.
{"formula": "Zn3Sb2", "space_group": "C2/m", "property": "Seebeck coefficient against doping and temperature", "of": {"carriers": "electrons"}, "method": {"name": "Boltzmann equation at a constant relaxation time, on HSE06's bands with spin–orbit coupling, as our own script fitted them to its levels and r²SCAN's", "program": "Our DFT code and BoltzTraP2 26.3.1", "known_error": "In our tests on five undoped semimetals at 300 K, it had the wrong sign in two, and missed the measured coefficients by 8 to 79 μV/K, while it gave another, Fe₂VAl, a false gap of about 1 eV. In later tests with our DFT code on ScAs and WSi₂, whose bands overlap by over 1 eV, it had the right signs, and missed their small coefficients by up to 7 μV/K. Our only test on a doped crystal whose bands overlap by over 0.1 eV in r²SCAN was Cu₃SbSe₄, which is really a semiconductor, and there it missed measured coefficients by up to 370 μV/K."}, "notes": ["BoltzTraP2 interpolated the bands from 546 k-points that symmetry leaves distinct, and misses further points near the edges by about 5 meV.", "Each mass is that of one parabolic band with as many electrons and the same conductivity or Seebeck coefficient. Those are of the electrons alone, and count the undoped crystal's own among them.", "The values without an axis are for grains of all orientations side by side. In so low a symmetry the axes are the conductivity's principal ones, which are found anew at each doping and temperature.", "While one sign of carrier conducts, the coefficient depends on how the relaxation time changes with energy, and not on its length. The second set of values has scattering in proportion to the density of states, which in doped crystals missed measurements by more, nearly always falling short, and sometimes had the wrong sign. Among undoped semimetals it had the measured sign in CoSi, NbP, NbAs, TaAs and ScAs, but on r²SCAN's bands not in Fe₂VAl.", "Doping only moves the Fermi level in the static crystal's bands, which is crude at 10²¹ per cm³. Phonon drag and polarons are left out, and whether the crystal can be so doped or so heated isn't calculated."], "caution": "Some of these results are doubtful; see the notes after them.", "structure": {"cell": {"a": 16.453, "b": 4.404, "c": 7.574, "beta": 115.76}, "sites": [["Zn", "4i", 0.0398, 0, 0.3827], ["Zn", "4i", 0.2109, 0, 0.547], ["Zn", "4i", 0.3622, 0, 0.0239], ["Sb", "4i", 0.1382, 0, 0.8018], ["Sb", "4i", 0.3894, 0, 0.7106]], "relaxed_in": "r²SCAN+rVV10", "starting_structure": "a calculated one from the Open Quantum Materials Database"}, "values": {"net_doping_per_cm3": [1e+18, 1e+19, 1e+20, 1e+21], "seebeck_coefficient_microvolt_per_K": {"300 K": [-31, -118, -22, null], "600 K": [-49, -85, -51, null], "900 K": [-56, -74, -85, null]}, "seebeck_coefficient_with_scattering_by_density_of_states_microvolt_per_K": {"300 K": [-62, -116, 5, null], "600 K": [-102, -110, -1, null], "900 K": [-98, -96, -17, null]}, "seebeck_coefficient_by_axis_microvolt_per_K": {"best conducting": {"300 K": [-22, -117, -25, null], "600 K": [-43, -83, -53, null], "900 K": [-60, -78, -83, null]}, "second": {"300 K": [-55, -127, -18, null], "600 K": [-85, -108, -41, null], "900 K": [-84, -95, -72, null]}, "third": {"300 K": [15, -67, -25, null], "600 K": [84, 29, -100, null], "900 K": [98, 60, -199, null]}}, "conductivity_over_relaxation_time_1e18_per_ohm_m_s": {"300 K": [1.6, 2.7, 19, null], "600 K": [4.0, 4.7, 19, null], "900 K": [6.6, 7.1, 18, null]}, "conductivity_over_relaxation_time_by_axis_1e18_per_ohm_m_s": {"best conducting": {"300 K": [2.6, 4.3, 34, null], "600 K": [6.7, 7.7, 33, null], "900 K": [11, 12, 30, null]}, "second": {"300 K": [1.8, 3.2, 22, null], "600 K": [4.5, 5.4, 21, null], "900 K": [7.1, 7.9, 20, null]}, "third": {"300 K": [0.4, 0.55, 2.1, null], "600 K": [0.93, 0.89, 2.3, null], "900 K": [1.6, 1.5, 3.0, null]}}, "undoped_seebeck_coefficient_microvolt_per_K": {"300 K": -11, "600 K": -44, "900 K": -53}, "undoped_seebeck_coefficient_with_scattering_by_density_of_states_microvolt_per_K": {"300 K": -50, "600 K": -101, "900 K": -98}, "undoped_seebeck_coefficient_by_axis_microvolt_per_K": {"best conducting": {"300 K": 0, "600 K": -38, "900 K": -58}, "second": {"300 K": -37, "600 K": -81, "900 K": -83}, "third": {"300 K": 33, "600 K": 90, "900 K": 102}}, "undoped_conductivity_over_relaxation_time_1e18_per_ohm_m_s": {"300 K": 1.6, "600 K": 4.0, "900 K": 6.5}, "undoped_conductivity_over_relaxation_time_by_axis_1e18_per_ohm_m_s": {"best conducting": {"300 K": 2.6, "600 K": 6.7, "900 K": 11}, "second": {"300 K": 1.8, "600 K": 4.4, "900 K": 7.1}, "third": {"300 K": 0.4, "600 K": 0.94, "900 K": 1.6}}, "undoped_carriers_of_each_sign_per_cm3": {"300 K": 3.7e+18, "600 K": 1.1e+19, "900 K": 2.1e+19}, "fermi_level_above_the_conduction_band_bottom_eV": {"300 K": [0.01, 0.05, 0.31, null], "600 K": [0.02, 0.05, 0.3, null], "900 K": [0.04, 0.06, 0.27, null]}, "conductivity_mass_in_electron_masses": {"300 K": [0.12, 0.12, 0.15, null], "600 K": [0.12, 0.12, 0.15, null], "900 K": [0.13, 0.13, 0.16, null]}, "seebeck_mass_in_electron_masses": {"300 K": [0.31, 0.31, 0.16, null], "600 K": [0.25, 0.24, 0.19, null], "900 K": [0.22, 0.22, 0.23, null]}, "highest_power_factor_over_relaxation_time_1e10_W_per_m_K2_s": {"300 K": 4.7, "600 K": 12, "900 K": 33}, "doping_at_that_power_factor_per_cm3": {"300 K": 2e+19, "600 K": 3e+20, "900 K": 4e+20}, "seebeck_coefficient_at_that_power_factor_microvolt_per_K": {"300 K": -103, "600 K": -57, "900 K": -90}, "with_a_coefficient_of_at_least_100_microvolt_per_K": {"highest_power_factor_over_relaxation_time_1e10_W_per_m_K2_s": {"600 K": 6.6}, "doping_at_that_power_factor_per_cm3": {"600 K": 2e+19}, "seebeck_coefficient_at_that_power_factor_microvolt_per_K": {"600 K": -100}}, "overlap_of_these_bands_eV": 0.01}, "ground_state": {"method": "r²SCAN+rVV10", "program": "our DFT code", "energy_above_hull_meV_per_atom": 23, "magnetic_order": "none"}, "notes_on_the_results": {"notes": ["The bands are r²SCAN's, corrected by a fit to HSE06's own levels at 61 k-points. Near the edges the fit misses a point that is left out of it by about 24 meV, on average.", "The bands have next to no gap or overlap, against an overlap of 0.13 eV in r²SCAN with spin–orbit coupling. A narrow gap or an overlap can change much with the method, and these results with it. HSE06 was made self-consistent on a thin k-mesh, which can widen a narrow gap by about 0.05 eV.", "Within 0.3 eV of their bottom, the conduction bands have minima at a point near k = (0.29, 0, 0.02) (2 valleys). Here k is in the reciprocal axes of the conventional cell. Near the valence band's top the fit misses one of HSE06's own levels by 59 meV. Valleys with a barrier of under 15 meV between them count as one.", "If the real crystal has a gap, even HSE06 may leave it too narrow or closed, since the structure was relaxed without one, which can move the bonds that set it.", "The undoped crystal's own electrons and holes change the coefficient by 10 μV/K or more up to 10¹⁹ per cm³ at 300 K, up to 10¹⁹ at 600 K and up to 10¹⁹ at 900 K, and the second set's often at heavier doping and lower temperature too. Those values hang on the overlap, and on giving electrons and holes the same relaxation time.", "The undoped values hang on the overlap, and the coefficient above all on the assumption that electrons and holes have the same relaxation time.", "A null Seebeck coefficient at one doping is where the Fermi level would lie over 0.5 eV beyond the overlap, which wasn't calculated.", "The highest power factor is sought among the dopings of 10¹⁷ to 10²¹ per cm³ that give the coefficient the carriers' own sign, and leave the Fermi level within 0.5 eV of the overlap. At 600 and 900 K it is still rising at one of those limits. At 600 and 900 K its coefficient is under 100 μV/K in size, so the carriers' own conduction of heat would leave a poor thermoelectric.", "The remaining notes are on the crystal's structure and ground state.", "Only estimates put some other structures of this formula higher, so one may still be lower. They rest partly on stored DFT results in ABINIT's r²SCAN and our DFT code's r²SCAN, shifted by a fit to the scale of our DFT code's r²SCAN+rVV10, and partly on a structure that a learned potential relaxed, and DFT didn't.", "The ground state's bands, in r²SCAN+rVV10, touch or overlap only slightly, and that functional can close a real gap."]}, "run_times": {"this_property": ["Our DFT code, r²SCAN single point, 2 runs (10 atoms): 9 s (45 k-points) and 18 s (160 k-points) on 4 vCPUs (AMD EPYC).", "Our DFT code, r²SCAN single point (10 atoms, 384 k-points): 12 s on 16 vCPUs (AMD EPYC).", "Our DFT code, r²SCAN single point with band energies, 3 runs (10 atoms, 192 k-points): from 6 s (bands at 22 k-points) to 18 s (bands at 282 k-points) on 16 vCPUs (AMD EPYC), summing to 33 s.", "Our DFT code, r²SCAN+SOC single point with band energies, 11 runs (10 atoms, 240 k-points): from 23 s (bands at 7 k-points) to 49 s (bands at 99 k-points) on 16 vCPUs (AMD EPYC), summing to 6.8 min.", "Gaussian-process model of a hybrid's correction to the bands, 5 runs: 1 to 2 s each on 4 vCPUs (Intel Xeon), summing to 9 s.", "Our DFT code, HSE06+SOC single point with band energies, 4 runs (10 atoms, 16 k-points, light settings): from 89 s (bands at 12 k-points) to 1.9 min (bands at 18 k-points) on 16 vCPUs (AMD EPYC), summing to 6.4 min.", "BoltzTraP2, band interpolation and Boltzmann transport (10 atoms, 7 bands, 546 irreducible k-points): 16 s on 4 vCPUs (Intel Xeon).", "BoltzTraP2, band interpolation and search for valleys (10 atoms, 7 bands, 546 irreducible k-points): 14 s on 4 vCPUs (Intel Xeon).", "Together these used 3.8 vCPU-hours."]}}